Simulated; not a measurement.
{"formula": "BaCa2Ga2Al3", "space_group": "P6_3/mmc", "property": "electric field gradients and quadrupole couplings", "method": {"name": "r²SCAN", "program": "dft", "known_error": "In our tests on 74 crystals, 83 quadrupole couplings of various elements lay typically 10% from the measured ones, and within 25% four times in five, though small ones can be far off."}, "notes": ["The gradients are for atoms at rest. Vzz is the tensor's principal value of largest size. A coupling is the size of eQVzz/h, for the isotope's tabulated quadrupole moment Q (Stone, IAEA, INDC(NDS)-0833, 2021)."], "caution": "Some of these results are doubtful; see the notes after them.", "values": {"sites": {"Ba": {"Vzz_1e21_V_per_m2": -1.29, "asymmetry": 0.0, "isotope": "137Ba", "quadrupole_coupling_size_MHz": 7.36, "highest_NQR_line_MHz": 3.68}, "Ca": {"Vzz_1e21_V_per_m2": -0.06, "asymmetry": 0.0, "isotope": "43Ca", "quadrupole_coupling_size_MHz": 0.064, "highest_NQR_line_MHz": 0.014}, "Ga": {"Vzz_1e21_V_per_m2": -2.97, "asymmetry": 0.0, "isotope": "69Ga", "quadrupole_coupling_size_MHz": 12.3, "highest_NQR_line_MHz": 6.13}, "Al": {"Vzz_1e21_V_per_m2": 0.58, "asymmetry": 0.22, "Vzz_axis": "at right angles to c", "isotope": "27Al", "quadrupole_coupling_size_MHz": 2.07, "highest_NQR_line_MHz": 0.614}}}, "structure": {"cell": {"a": 5.673, "c": 13.923}, "sites": [["Ba", "2a", 0, 0, 0], ["Ca", "4f", "1/3", "2/3", 0.1261], ["Ga", "4f", "1/3", "2/3", 0.6016], ["Al", "6h", 0.8377, 0.6754, 0.25]], "relaxed_in": "r²SCAN", "starting_structure": "a calculated one, made by putting other elements into a structure from the Materials Project or the Crystallography Open Database and relaxing it with the learned potential PET-OMat"}, "ground_state": {"method": "r²SCAN", "program": "dft", "energy_above_hull_meV_per_atom": 0, "magnetic_order": "none"}, "notes_on_the_results": {"notes": ["By Löwdin's projections, Al's p orbital along the axis of Vzz holds 0.66 electrons, and the two across it 0.79 each on average. These counts move charge from anions to cations, so they compare only between sites with like neighbours, and to about 0.03 electron. In our tests an imbalance of under 0.2 electron followed the gradient poorly.", "At Ba, Ca and Ga, a coarser mesh of k-points may change the gradient by up to a quarter, or by 0.04 × 10²¹ V/m² where it is small."]}, "run_times": {"this_property": ["r²SCAN single point with electric field gradients (16 atoms, 605 k-points): 11 s on 16 vCPUs (AMD EPYC).", "r²SCAN single point with electric field gradients (16 atoms, 324 k-points): 21 s on 4 vCPUs (AMD EPYC).", "r²SCAN single point (16 atoms, 324 k-points): 32 s on 4 vCPUs (AMD EPYC).", "Together these used 6.5 vCPU-minutes."]}}